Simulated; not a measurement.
{"formula": "Na6MgS4", "space_group": "P6_3mc", "property": "point defect", "of": {"defect": "V on Mg's site"}, "method": {"name": "DD-RSH-CAM supercell at one k-point, with the atoms held where r²SCAN left them after a search in PBEsol, and corrected for its size", "program": "VASP 6.6.1, with our DFT code for the band gap and the permittivities, and pydefect 0.10.1 for the correction", "known_error": "Only four levels of V to Ni in semiconductors were checked, which were 0.5 eV from measured ones on average and up to 1.2."}, "notes": ["Where V has a partly filled d or f shell, its levels are less sure, since its structures and spins come from semilocal functionals, and a hybrid too can misplace such a shell.", "Only the nearest neighbours are listed, so longer bonds may be left out.", "The remaining notes are on the crystal's structure and ground state.", "The gap in r²SCAN is typically 20 to 30% too narrow, by our tests."], "structure": {"cell": {"a": 9.001, "c": 6.933}, "sites": [["Na", "6c", 0.146, 0.854, 0], ["Na", "6c", 0.467, 0.533, 0.3301], ["Mg", "2b", "1/3", "2/3", 0.713], ["S", "2b", "1/3", "2/3", 0.0632], ["S", "6c", 0.1856, 0.8144, 0.6041]], "relaxed_in": "r²SCAN", "starting_structure": "a guess, made by putting other elements into another crystal's structure, and relaxing or resizing it with learned potentials"}, "values": {"host_band_gap_eV": 4.86, "stable_charges": [2, 1, 0], "transition_levels": [{"charges": "+2/+1", "above_valence_band_eV": 0.58, "below_conduction_band_eV": 4.27}, {"charges": "+1/0", "above_valence_band_eV": 2.54, "below_conduction_band_eV": 2.32}]}, "ground_state": {"method": "r²SCAN", "program": "our DFT code", "energy_above_hull_meV_per_atom": 0, "magnetic_order": "none"}, "notes_on_the_results": {"notes": ["Charges from +3 to −1 were calculated, in a supercell of 66 atoms whose images lie 11.4 Å apart. There, at one mean-value k-point, away from Γ, VASP relaxed 21 defect structures with PBEsol, and then, with r²SCAN, the best at each charge that the defect held. A relaxation stops, often at its first step in the second functional, once it is predicted to gain under 4 meV more in the first or 8 meV in the second, and that gain is counted. One that runs out of steps may have up to 50 meV left. The size correction (after Kumagai and Oba) uses a static permittivity of 7.9.", "VASP then ran DD-RSH-CAM on five of the defect's structures and on the perfect cell, with the atoms held. Those are the states that were stable in r²SCAN or might become so, with any other spin that lay lowest in PBEsol but that neither of the two could hold, and the hybrid hasn't tested any other charge. The valence-band top is the perfect cell's highest level, moved by r²SCAN's step from its k-point to the true top, and the gap of 4.9 eV is DD-RSH-CAM's by our DFT code. DD-RSH-CAM's share of exact exchange falls from 100% at short range to 30% at long range, which is the inverse of the crystal's electronic permittivity, and is half way between at 0.4 Å.", "As the Fermi level rises through the gap, the defect's charge goes from +2 to +1, then 0. (+2/+1) lies 0.58 eV above the valence-band top and 4.27 eV below the conduction-band bottom. (+1/0) lies 2.54 eV above the valence-band top and 2.32 eV below the conduction-band bottom. No negative state was found to be stable in the gap.", "Counting from the valence-band top, the study from r²SCAN's energies, in HSE06's gap of 3.6 eV, has (+3/+2) at 0.11 eV; (+2/+1) at 0.82 eV; (+1/0) at 2.69 eV. That puts (+3/+2) 3.45 eV, (+2/+1) 2.74 eV and (+1/0) 0.87 eV below HSE06's conduction-band bottom.", "At a charge of +2, with one unpaired electron and 89% of the atoms' spin on one V, it has 4 S at 2.23 Å, where Mg had 4 S at 2.42 Å. At a charge of +1, with two unpaired electrons and 97% of the atoms' spin on one V, it has 4 S at 2.31 Å, where Mg had 4 S at 2.42 Å. At a charge of 0, with three unpaired electrons and 99% of the atoms' spin on one V, it has 4 S at 2.42 Å, where Mg had 4 S at 2.42 Å."]}, "run_times": {"this_property": ["Our DFT code, r²SCAN DFPT permittivity and Born charges with their ground state (22 atoms, 36 k-points, further k-points of its own for the field's response): 34 s on 16 vCPUs (Intel Xeon).", "Our DFT code, RPA@r²SCAN dielectric matrix at one q-point with its ground state (22 atoms, 2 k-points, 2,029 empty bands, 150 eV screening cutoff): 2.2 min on 16 vCPUs (Intel Xeon).", "Our DFT code, DD-RSH-CAM single point (22 atoms, 12 k-points): 49 s on 16 vCPUs (Intel Xeon).", "Our DFT code, r²SCAN single point (22 atoms, 36 k-points): 21 s on 4 vCPUs (Intel Xeon).", "Our DFT code, HSE06 single point (22 atoms, 12 k-points): 41 s on 16 vCPUs (Intel Xeon).", "Our DFT code, r²SCAN single point with band energies (22 atoms, 80 k-points, bands at 4 k-points): 26 s on 4 vCPUs (Intel Xeon).", "Our DFT code, r²SCAN DFPT Γ-point phonons, permittivity and Born charges with their ground state (22 atoms, 36 k-points, further k-points of its own for the field's response): 86 s on 16 vCPUs (Intel Xeon).", "pydefect, finite-size charge corrections, 25 runs: 2 to 5 s each on 4 vCPUs, summing to 60 s.", "Its runs, timed or not, include those on the perfect crystal, and the semilocal search for the defect's structures."]}}